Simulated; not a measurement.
{"material": "amorphous Co₅₅Fe₂₂B₁₅Ga₈", "nominal_atomic_percent": {"B": 15.0, "Co": 55.0, "Fe": 22.0, "Ga": 8.0}, "how_its_cells_were_made": "The learned potential PET-OMat-S 1.0 cooled 4 melts of about 100 atoms (starting temperature 2700 to 3000 K) at 75 to 82 K/ps, with its pressure corrected to DFT's, to 45% of their starting temperature, and then to 300 K in a few ps. VASP, in r²SCAN at one k-point, with collinear spin from a ferromagnetic start, then relaxed each glass's atoms and volume at 0 K. So fast a quench leaves more disorder than a real glass has, and the composition may really crystallise or unmix.", "cell": "Number 1 of 4. One cell's values scatter about the glass's.", "atoms_in_the_cell": {"B": 15, "Co": 55, "Fe": 22, "Ga": 8}, "structure": {"method": "A learned potential's quench, relaxed in r²SCAN by VASP.", "cubic_cell_side_angstrom": 10.187, "positions_angstrom": {"B": [[2.34, 1.28, 4.9], [8.07, 3.64, 2.54], [6.5, 6.1, 5.62], [9.19, 4.46, 7.14], [1.08, 6.72, 7.77], [0.33, 3.23, 9.67], [8.6, 7.74, 9.35], [1.03, 3.1, 2.23], [4.09, 3.95, 5.67], [3.3, 1.72, 3.39], [3.03, 8.79, 2.07], [3.57, 5.69, 0.39], [10.17, 5.47, 4.26], [10.01, 9.79, 2.82], [6.98, 0.7, 2.62]], "Co": [[9.66, 6.04, 0.36], [0.53, 4.37, 5.81], [0.33, 0.18, 8.92], [7.39, 4.86, 1.03], [8.83, 1.73, 9.74], [8.9, 0.77, 4.41], [7.76, 2.82, 7.64], [8.53, 3.21, 5.57], [1.92, 8.48, 7.37], [2.93, 2.77, 1.77], [9.78, 3.33, 3.61], [2.68, 6.55, 8.99], [8.56, 5.8, 5.46], [0.81, 1.62, 0.71], [4.31, 1.87, 5.18], [7.72, 9.23, 5.74], [3.92, 7.49, 3.23], [7.1, 7.45, 7.31], [9.55, 3.67, 1.19], [0.95, 9.73, 5.18], [5.94, 10.04, 4.27], [8.78, 4.2, 9.19], [4.26, 8.01, 7.96], [4.69, 3.53, 3.52], [6.68, 4.92, 3.48], [2.95, 7.77, 5.4], [7.24, 5.05, 7.33], [6.36, 8.24, 9.7], [7.39, 6.13, 9.38], [5.07, 3.07, 7.42], [1.22, 1.18, 3.11], [6.22, 3.95, 9.26], [3.28, 0.47, 1.32], [0.99, 4.74, 8.34], [9.33, 6.32, 7.96], [8.92, 1.36, 2.11], [2.01, 6.01, 4.23], [7.02, 2.54, 1.1], [1.82, 4.44, 0.39], [3.37, 9.93, 3.76], [0.79, 5.19, 2.44], [2.01, 6.92, 1.29], [8.76, 5.7, 2.8], [8.01, 9.25, 2.84], [3.57, 4.32, 8.83], [4.92, 10.07, 9.84], [0.49, 1.98, 5.4], [8.11, 9.63, 8.7], [7.02, 0.12, 0.71], [1.56, 8.28, 3.45], [5.12, 1.47, 2.42], [4.08, 1.12, 7.92], [10.0, 7.72, 2.01], [5.13, 6.15, 9.44], [5.46, 6.49, 1.67]], "Fe": [[4.93, 5.72, 7.12], [0.63, 7.88, 9.54], [0.65, 6.92, 5.8], [2.63, 5.48, 6.56], [9.63, 8.52, 7.18], [2.27, 3.48, 4.26], [1.3, 9.46, 1.25], [1.67, 0.71, 7.12], [5.31, 7.91, 5.68], [9.19, 9.56, 0.63], [4.6, 5.72, 4.6], [3.93, 7.96, 0.38], [5.38, 9.14, 2.08], [2.53, 3.01, 6.73], [7.64, 7.4, 1.32], [2.16, 2.31, 9.09], [8.99, 0.79, 6.91], [5.1, 4.18, 1.21], [6.55, 1.42, 8.87], [6.98, 2.39, 3.74], [6.19, 3.93, 5.55], [0.08, 2.64, 7.7]], "Ga": [[9.31, 8.02, 4.38], [2.59, 9.76, 9.28], [6.67, 7.43, 3.69], [6.61, 1.44, 6.02], [3.27, 5.16, 2.48], [4.5, 2.25, 10.1], [3.79, 9.87, 6.09], [6.0, 9.59, 7.53]]}}, "density": {"method": "The volume that VASP's r²SCAN gave after the learned potential's quench.", "known_error": "Against 31 measured amorphous metals it was 3% high on average, and its root-mean-square error in a change was 9%.", "g_per_cm3": 8.15}}